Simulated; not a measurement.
{"formula": "CaNb2O6", "space_group": "Pbcn", "property": "surface energy and band edges", "of": {"face": "(0 1 0)", "termination": "2 O, with 2 O at 0.17 Å and 2 O at 0.41 Å beneath it as cut"}, "method": {"name": "r²SCAN on a slab, with HSE06 for the band edges that are marked so", "program": "dft", "known_error": "In our tests on ten faces, ionisation energies were on average 0.4 eV off in HSE06 and 0.8 in r²SCAN, and up to 1.1 and 1.7 too low (MgO), and seven faces' affinities 0.3 and 0.4 eV off on average, and up to 0.9 and 1.2; the surface energy is untested."}, "notes": ["The band edges are the crystal's own, and leave out the face's states in the gap.", "The cut breaks 10.2 Ca–O (2.42 to 2.80 Å) and 10.2 Nb–O (2.08 to 2.40 Å) bonds per nm², for the two new faces together.", "The slab is bare and stoichiometric. A learned potential (PET-OMat) chose its cut and starting positions, from which r²SCAN relaxed it, with its middle held. A reconstruction may have been missed.", "The remaining notes are on the crystal's structure and ground state.", "In a wide-gap oxide of Ti, V, Nb, Ta, Mo or W, the gap in r²SCAN is typically 0 to 15% below the measured edge of absorption, by our tests."], "structure": {"cell": {"a": 15.001, "b": 5.784, "c": 5.218}, "sites": [["Ca", "4c", 0, 0.2221, 0.25], ["Nb", "8d", 0.1651, 0.3138, 0.7009], ["O", "8d", 0.0884, 0.0986, 0.5954], ["O", "8d", 0.0997, 0.4304, 0.9916], ["O", "8d", 0.243, 0.3599, 0.3766]], "relaxed_in": "r²SCAN", "starting_structure": "a measured one from the Crystallography Open Database", "slab": {"atoms": 108, "thickness_A": 17.4, "surface_cell": {"a": 5.22, "b": 15.0, "gamma": 90.0}}}, "values": {"surface_energy_J_per_m2": 0.94, "ionisation_energy_eV": 7.89, "electron_affinity_eV": 3.67, "ionisation_energy_hse06_eV": 8.66, "electron_affinity_hse06_eV": 3.32, "gap_at_face_eV": 4.04, "filled_surface_states_above_valence_top_eV": 0.19, "tensile_surface_stress_averaged_over_directions_N_per_m": 0.8, "outer_atoms_move_out_from_slab_middle_A": {"O": 0.1}}, "ground_state": {"method": "r²SCAN", "program": "dft", "energy_above_hull_meV_per_atom": 0, "magnetic_order": "none"}, "run_times": {"this_property": ["The learned potential PET-OMat, first guess at the structure, which DFT may not use (36 atoms): 11 s on 4 vCPUs (Intel Xeon).", "The learned potential PET-OMat, screening and relaxations of candidate slabs, 4 runs: from 1.9 min (at most 128 atoms, 1 face) to 12 min (at most 128 atoms, 12 faces) on 16 vCPUs, summing to 21 min.", "r²SCAN relaxation in a fixed cell, 8 runs (cell with vacuum): from 86 s (36 atoms, 12 k-points, 7 steps) to 9.4 min (108 atoms, 8 k-points, 6 steps) on 16 vCPUs (AMD EPYC), summing to 34 min.", "r²SCAN single point, 10 runs (cell with vacuum): from 14 s (36 atoms, 9 k-points) to 2.0 min (108 atoms, 8 k-points) on 16 vCPUs, summing to 10 min.", "r²SCAN single point, 5 runs (36 atoms): from 36 s (32 k-points) to 73 s (16 k-points, cell with vacuum) on 4 vCPUs (AMD EPYC), summing to 3.9 min.", "r²SCAN single point with band energies, 4 runs (cell with vacuum): from 2.1 min (72 atoms, 16 k-points, bands at 38 k-points) to 6.4 min (108 atoms, 8 k-points, bands at 22 k-points) on 16 vCPUs (AMD EPYC), summing to 18 min.", "r²SCAN single point with band energies, 2 runs (36 atoms, bands at 1 k-point): 9 s (12 k-points) and 34 s (18 k-points) on 4 vCPUs (AMD EPYC).", "HSE06 single point with band energies (36 atoms, 12 k-points, bands at 1 k-point): 2.6 min on 16 vCPUs (AMD EPYC).", "HSE06 single point, 4 runs (cell with vacuum): from 3.9 min (36 atoms, 9 k-points) to 19 min (72 atoms, 3 k-points) on 16 vCPUs (AMD EPYC), summing to 35 min.", "Together these used 32 vCPU-hours.", "These runs were for 4 cuts of its faces together."]}}